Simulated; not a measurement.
{"conductor": "CoSi2 (fluorite)", "space_group": "Fm-3m (225)", "shape": "a free-standing wire along [110]", "atoms_in_the_bare_cut's_repeat": "Co8Si16", "nominal_diameter_nm_at_r²SCAN's_lattice": 1.01, "series": ["The wires of CoSi2 (fluorite) along [110]"], "about": "The ballistic conductance counts the channels that are open along the current, with the atoms at rest. It's the most that this perfect periodic structure could pass, with ideal contacts, and isn't a resistivity: a real line conducts far less once it's longer than a mean free path, and roughness can scatter its surface's states most.", "method": "Plane-wave PAW DFT in VASP, in r²SCAN, PBEsol and RPBE, at 450 eV, with the datasets Si and Co, about 11 Å of vacuum and no dipole correction. The structure is r²SCAN's, and in PBEsol and RPBE it's scaled evenly to that method's own bulk volume, without being relaxed again. The self-consistent run, which gives the work function, has a Gaussian smearing of 0.06 eV, and k-points that span 60 Å or more. In its fixed potential we took the bands and their slopes at 51 k-points in r²SCAN, on a mesh that is 3 times as fine near the Fermi level. Our own script then continued each level linearly across its cell of that mesh, found the chemical potential at 300 K, and averaged the number of open channels over the electrons' energies. The bulk's values are calculated likewise, along the same direction. The nominal diameter and cross-section are those of a cylinder that holds the conductor's atoms at the bulk's mean volume for an atom. The excess energy is at 0 K, over as much of the bulk crystal as its atoms make. 1 fΩ m² is 10⁻¹⁵ Ω m², and one quantum is 77.5 µS.", "structure_found_by": "Of the round cuts of about this diameter through the crystal, we took the one that breaks the fewest bonds for its girth and keeps near the formula, by a count of bonds and not by DFT. It keeps r²SCAN's bulk lattice along its axis, in the shortest repeat. PBEsol relaxed all its atoms, both as cut and from a shaken start with no symmetry. The shaken one ended no lower, to within 8 meV, so r²SCAN then relaxed the other. Longer repeats and other packings weren't searched, so it needn't be the lowest form, and a real wire might reconstruct or break up. r²SCAN's relaxation has 0.1 eV of smearing, and k-points that span 40 Å or more. With those it also tried a start with parallel moments and one with mixed signs. No moment of 0.1 μB stayed that lowers the cell by 3 meV. r²SCAN's final run at that structure had no spin and a conductance along [110] of 0.465 per fΩ m². Another start ended 5 meV lower, with a largest moment of 0.07 μB and a conductance along [110] of 0.471 per fΩ m². On k-points that span 150 Å, a new start gained 5.0 meV at best. We then relaxed it once more, from that other start, with those k-points and the final run's smearing, and with each stage taking the last one's density. It then lay 6 meV below the first of those two states. The results are all at this last structure, where the other methods have no spin, unless a start from r²SCAN's moments, scaled up, ended over 3 meV lower, and a gain of under 30 meV held on denser k-points. Another magnetic order may be lower still.", "tests": "Our sums gave free electrons' exact conductance within 1% in one, two and three dimensions, but they can miscount at a node or a small gap, usually upwards, unless the mesh there is very fine. Several metals' bulk conductances are within about 1% of those that a second code, our DFT code, gave by another method, and CoSi's and CuAl2's within 3%. A finer mesh moved most tested bulks' by at most about 1%. In six wires, of Cu, Ru, Mo, NiAl, CoSi and NbAs, a cutoff of 600 eV, 5 Å more vacuum or denser k-points in the self-consistent run moved r²SCAN's conductance by at most 1.3%, its excess energy by 0.2% and its work function by 0.09 eV (2%). Two other settings matter more. ", "lab_check": "The conductance hasn't been checked against measurements. The work functions missed our check, on 24 clean faces of ten elements, in films of 1.5 nm or more, against Derry, Kern and Worth's recommended values (as arXiv:1902.07811 quotes them). On average r²SCAN's were 0.28 eV (5.9%) off, PBEsol's 0.20 eV (4.2%) and RPBE's 0.41 eV (8.7%), mostly too low, where our mark was 5%. Their changes between faces were 38 to 43% off, against a mark of 35%, though about 89% had the right sign.", "doubts": ["Some of these results are doubtful; see the notes after them."], "results": {"r²SCAN": {"ballistic_conductance_along": {"[110]": {"in_quanta_of_2e2_over_h": 4.82, "per_area_of_the_cross_section_per_fOhm_m2": 0.468, "the_bulk's_per_fOhm_m2": 0.799, "over_the_bulk's": 0.585, "quanta_with_the_chemical_potential_shifted_by_eV": {"-0.2": 6.17, "-0.1": 5.08, "+0.1": 5.6, "+0.2": 4.8}, "percent_in_the_up_spin": 54, "conductivity_over_the_bulk's_if_all_states_had_one_lifetime": 0.293}}, "density_of_states_at_the_chemical_potential_per_eV_and_atom_of_the_conductor": 0.342, "the_bulk's_density_of_states": 0.32, "work_function_eV": 4.76, "excess_energy_eV_per_atom": 0.622, "excess_energy_per_nominal_surface_J_m2": 2.01, "moments_in_the_atoms'_spheres_muB": {"least": -0.03, "most": 0.08, "sum": 0.15}}, "PBEsol": {"lengths_scaled_by": 0.9999, "ballistic_conductance_along": {"[110]": {"in_quanta_of_2e2_over_h": 4.96, "per_area_of_the_cross_section_per_fOhm_m2": 0.481, "the_bulk's_per_fOhm_m2": 0.804, "over_the_bulk's": 0.598, "quanta_with_the_chemical_potential_shifted_by_eV": {"-0.2": 6.59, "-0.1": 5.73, "+0.1": 5.9, "+0.2": 5.45}, "conductivity_over_the_bulk's_if_all_states_had_one_lifetime": 0.27}}, "density_of_states_at_the_chemical_potential_per_eV_and_atom_of_the_conductor": 0.585, "the_bulk's_density_of_states": 0.337, "work_function_eV": 4.71, "excess_energy_eV_per_atom": 0.639, "excess_energy_per_nominal_surface_J_m2": 2.06}, "RPBE": {"lengths_scaled_by": 1.0134, "ballistic_conductance_along": {"[110]": {"in_quanta_of_2e2_over_h": 4.94, "per_area_of_the_cross_section_per_fOhm_m2": 0.467, "the_bulk's_per_fOhm_m2": 0.783, "over_the_bulk's": 0.596, "quanta_with_the_chemical_potential_shifted_by_eV": {"-0.2": 6.85, "-0.1": 5.67, "+0.1": 5.58, "+0.2": 5.24}, "conductivity_over_the_bulk's_if_all_states_had_one_lifetime": 0.272}}, "density_of_states_at_the_chemical_potential_per_eV_and_atom_of_the_conductor": 0.65, "the_bulk's_density_of_states": 0.354, "work_function_eV": 4.6, "excess_energy_eV_per_atom": 0.506, "excess_energy_per_nominal_surface_J_m2": 1.59}}, "agreement_on_the_conductance_per_area": {"[110]": {"range_across_methods_as_percent_of_their_mean": 3, "it_is": "below the bulk's in every method"}}, "inside_the_wire": {"about": "In r²SCAN. The shares of the conductance along [110] weigh each state by its projections on the atoms' spheres, which favour d orbitals.", "a_bond_joins_atoms_of_the_ideal_cut_within_A": 2.76, "percent_of_the_bulk's_bonds_lost": 22, "mean_change_in_a_bond's_length_percent": -1.4, "widest_distance_across_between_nuclei_A": 9.2, "percent_of_atoms_that_lost_a_bond": 71, "percent_of_the_conductance_on_those": 85}, "structure_in_r²SCAN": {"repeat_A": [[3.757, 0.0, 0.0]], "currents'_directions": {"[110]": [1.0, 0.0, 0.0]}, "atoms_A": [["Co", 0.0, 5.141, 9.067], ["Si", 1.878, 6.236, 9.841], ["Si", 1.878, 4.068, 8.31], ["Si", 0.0, 7.303, 8.23], ["Si", 0.0, 5.072, 11.384], ["Si", 0.0, 5.159, 6.75], ["Si", 0.0, 2.962, 9.856], ["Co", 1.878, 8.375, 9.05], ["Co", 1.878, 6.203, 12.121], ["Co", 1.878, 4.015, 6.007], ["Co", 1.878, 1.877, 9.026], ["Co", 0.0, 7.291, 5.928], ["Si", 1.878, 8.331, 11.323], ["Si", 1.878, 8.292, 6.826], ["Co", 0.0, 2.897, 12.139], ["Si", 1.878, 6.136, 5.307], ["Si", 1.878, 4.078, 12.784], ["Si", 0.0, 9.283, 9.841], ["Si", 1.878, 1.926, 11.258], ["Si", 1.878, 1.97, 6.826], ["Si", 0.0, 7.25, 12.715], ["Si", 0.0, 3.005, 5.383], ["Si", 0.0, 0.954, 8.282], ["Co", 0.0, 9.375, 12.064]]}, "notes_on_the_results": {"doubts": ["It has moments in r²SCAN, unlike the bulk in these runs. r²SCAN tends to overestimate a metal's moments, so they may be too large or spurious.", "Only r²SCAN's values are of a state with spin, as the other methods' final runs have none, which is part of their spread.", "In r²SCAN two starts ended in different states of the spins, and this is the lowest that we found."]}, "run_times": ["r²SCAN relaxation of a bulk crystal, in VASP, 2 runs (3 atoms): 20 to 49 s each on 16 vCPUs (AMD EPYC).", "r²SCAN bands of a bulk crystal, in VASP (3 atoms): 301 s on 32 vCPUs (AMD EPYC).", "PBEsol relaxation of a bulk crystal, in VASP, 2 runs (3 atoms): 12 to 26 s each on 16 vCPUs (AMD EPYC).", "PBEsol bands of a bulk crystal, in VASP (3 atoms): 138 s on 32 vCPUs (AMD EPYC).", "RPBE relaxation of a bulk crystal, in VASP, 2 runs (3 atoms): 9 to 20 s each on 16 vCPUs (AMD EPYC).", "RPBE bands of a bulk crystal, in VASP (3 atoms): 169 s on 32 vCPUs (AMD EPYC).", "PBEsol relaxation of a wire, in VASP, 2 runs (24 atoms): 279 to 428 s each on 32 vCPUs (AMD EPYC).", "r²SCAN relaxation of a wire, in VASP (24 atoms): 362 s on 32 vCPUs (AMD EPYC).", "r²SCAN single point of a wire, in VASP, 8 runs (24 atoms): 428 to 1,723 s each on 32 vCPUs (AMD EPYC, Intel Xeon).", "r²SCAN bands of a wire, in VASP, 2 runs (24 atoms): 2,216 to 3,895 s each on 32 vCPUs (AMD EPYC, Intel Xeon).", "r²SCAN single point of a bulk crystal, in VASP (3 atoms): 202 s on 16 vCPUs (AMD EPYC).", "PBEsol bands of a wire, in VASP, 2 runs (24 atoms): 717 to 802 s each on 32 vCPUs (AMD EPYC, Intel Xeon).", "PBEsol single point of a bulk crystal, in VASP (3 atoms): 54 s on 16 vCPUs (AMD EPYC).", "RPBE bands of a wire, in VASP, 2 runs (24 atoms): 640 to 1,084 s each on 32 vCPUs (AMD EPYC, Intel Xeon).", "RPBE single point of a bulk crystal, in VASP (3 atoms): 56 s on 16 vCPUs (AMD EPYC).", "r²SCAN relaxation and then bands of a wire, in VASP (24 atoms): 6,018 s on 32 vCPUs (AMD EPYC).", "PBEsol single point of a wire, in VASP (24 atoms): 306 s on 32 vCPUs (Intel Xeon).", "RPBE single point of a wire, in VASP (24 atoms): 258 s on 32 vCPUs (Intel Xeon)."]}